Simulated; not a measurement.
{"formula": "Cs2CaPuO6", "space_group": "Fm-3m", "property": "effective masses", "method": {"name": "r²SCAN without spin–orbit coupling or phonons, as the bare bands' conductivity masses, averaged over each edge's carriers at 300 K", "program": "The DFT code and BoltzTraP2 26.3.1"}, "notes": ["The distance to the next band is the least at one k-point, among the states within 0.1 eV of the edge.", "A density-of-states mass gives the effective density of states at 300 K, and can lie under the conductivity mass where a band isn't parabolic.", "Values are capped at 50 mₑ. A heavier mass is only rough, and the interpolation's noise can make it far too light.", "In reality an actinide's 5f bands are much changed by spin–orbit coupling and by correlation, which are left out, so the figures for any edge that is made of them are only a rough guide.", "Coordinates of k are in the reciprocal axes of the conventional cell.", "The remaining notes are on the crystal's structure and ground state.", "The ground state's two gaps alone don't show whether spin–orbit coupling has inverted the bands.", "Where empty 5f levels set the gap, that in r²SCAN can be far narrower than a hybrid functional's, and we haven't tested it against measurement.", "With spin–orbit coupling a gap in r²SCAN is usually too narrow, unless the bands are inverted, so it needn't be nearer the real one than the gap without."], "caution": "Some of these results are doubtful; see the notes after them.", "values": {"electron_mass_mₑ": "over 50", "electron_density_of_states_mass_mₑ": 45, "effective_density_of_conduction_states_at_300_K_per_cm3": 7.5e+21, "conduction_bottom_at": "Γ", "distance_to_the_next_conduction_band_eV": 1.01, "hole_mass_mₑ": 10, "hole_density_of_states_mass_mₑ": 38, "effective_density_of_valence_states_at_300_K_per_cm3": 5.8e+21, "valence_top_at": "W", "distance_to_the_next_valence_band_eV": 0.0}, "structure": {"cell": {"a": 8.826}, "sites": [["Cs", "8c", 0.25, 0.25, 0.25], ["Ca", "4a", 0, 0, 0], ["Pu", "4b", 0.5, 0.5, 0.5], ["O", "24e", 0.2761, 0, 0]], "relaxed_in": "r²SCAN", "starting_structure": "a calculated one from the Alexandria database"}, "ground_state": {"method": "r²SCAN", "program": "dft", "energy_above_hull_meV_per_atom": 88, "magnetic_order": "none"}, "notes_on_the_results": {"notes": ["Electrons, whose edge lies at Γ: 940 mₑ in all directions. Their density-of-states mass, with all bands and valleys, is 44.8 mₑ. At the edge's own wavevector, the next band lies 1.17 eV higher. Among the states within 0.1 eV of the edge, that vertical distance falls to about 1.01 eV.", "Two bands meet at the valence top, to within 5 meV.", "HSE06 puts the valence top near k = (0.66, 0.66, 0), so the holes' masses may differ from these.", "With spin–orbit coupling the conduction bottom is at L, so the electrons' masses may differ from these.", "With spin–orbit coupling the valence top is at L, so the holes' masses may differ from these.", "The gap of these bands, 0.62 eV, is well under HSE06's with spin–orbit coupling, 1.87, so their edges may be other states than the real ones, or have other shapes."], "on_the_method": {"known_error": "We have no test on bands as narrow as its electrons' and holes', whose masses depend strongly on the functional, and whose real carriers often hop as small polarons."}}, "run_times": {"this_property": ["r²SCAN single point with band energies, 4 runs (10 atoms, 5×5×5 k-mesh): from 7 s (bands at 1 k-point) to 19 s (bands at 121 k-points) on 4 vCPUs (Intel Xeon), summing to 44 s.", "r²SCAN single point with band energies, 2 runs (10 atoms, 5×5×5 k-mesh, bands at 320 k-points): 11 to 12 s each on 16 vCPUs (Intel Xeon).", "BoltzTraP2, band interpolation and Boltzmann transport (10 atoms, 7 bands, 126 irreducible k-points): 9 s on 4 vCPUs (AMD EPYC).", "Together these used 9.7 vCPU-minutes."]}}